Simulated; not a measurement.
{"formula": "Y3Ni7Pd2", "space_group": "R-3m", "property": "magnetocrystalline anisotropy and orbital moments", "method": {"name": "r²SCAN with spin–orbit coupling, in the projected form, by second variation, summed by tetrahedra, without the spins' canting", "program": "dft", "known_error": "On 20 ferromagnetic metals in our tests, given their measured structures and orders, it had the measured easy direction for 16 and the anisotropy constant within a factor of two for 10, but another order can reverse its sign. r²SCAN has no unique form for spins that can tilt. On 60 random magnets with small cells, in the DFT code but with smearing, older PAW data and coarser k-meshes, the spin–orbit part in its multicollinear form, which we trust less, differed from the projected form's by a median of 21%, and had the other sign for 6."}, "notes": ["The anisotropy is for 0 K, and includes the dipolar energy. We haven't tested the orbital moments against measurements.", "An element's sites are numbered as they come in the structure."], "caution": "The crystal's structure or ground state is in some doubt; see the notes after the results.", "values": {"anisotropy_constant_MJ_per_m3": -0.068, "anisotropy_energy_meV_per_magnetic_atom": -0.011, "easy_plane_at_right_angles_to": "c", "direction_is_clear_of_the_k_point_error": true, "spin_magnetisation_T": 0.1, "orbital_moments_μB": {"spins along c": {"Y2": -0.002, "Ni1": 0.022, "Ni2": 0.02, "Pd": 0.003}, "spins along a": {"Y2": -0.003, "Ni1": 0.02, "Ni2": 0.021, "Pd": 0.004}}}, "structure": {"cell": {"a": 5, "c": 24.905}, "sites": [["Y", "3a", 0, 0, 0], ["Y", "6c", 0, 0, 0.1393], ["Ni", "3b", 0, 0, 0.5], ["Ni", "18h", 0.1658, 0.8342, 0.2467], ["Pd", "6c", 0, 0, 0.3331]], "relaxed_in": "r²SCAN", "starting_structure": "a calculated one from the Alexandria database"}, "ground_state": {"method": "r²SCAN", "program": "dft", "energy_above_hull_meV_per_atom": 57, "magnetic_order": "ferromagnetic", "kind_of_order_is_decided_in_this_method": false}, "notes_on_the_results": {"notes": ["Spin–orbit coupling is added to the collinear state by second variation. In r²SCAN the spin moments within atomic spheres are Y2 −0.05, Ni1 0.34, Ni2 0.27, Pd 0.04 μB.", "The spins lie in the plane at right angles to c. Along c they cost 0.0109 meV per magnetic atom more, so K = −0.068 MJ/m³, to within about 0.011 from the k-points and how they are summed.", "In meV per magnetic atom, the energy along a less that along c is made of −0.0093 from spin–orbit coupling in second variation with smearing, −0.0015 from removing the smearing and −0.0001 from the dipolar fields between the atoms (without a sample's shape). Half the change in each element's spin–orbit energy is Y −0.0001, Ni −0.0089, Pd −0.0003. That splits what two elements cause together equally between them, and would add up to the first part if second order were exact.", "Orbital moments are means over a site's atoms, projected on orthogonalised (Löwdin) atomic orbitals, in second variation, and positive where parallel to the atom's spin.", "The anisotropy field 2|K|/M would be 1.71 T, but no field, magnetic hardness or energy product is given as a value where μ₀M is under 0.2 T.", "The dipolar part is summed over the spin density of the run without spin–orbit coupling. It leaves out each atom's field on itself, taking an atom to be all the points that lie nearest to it.", "In its projected form, r²SCAN sees the spin density only along the direction that is being tested, so a tilt of the spins away from that direction has no exchange field. Symmetry lets the spins cant when they lie along some of these directions. The projected form leaves out the energy of that canting, which can exceed the whole anisotropy, and reverse its sign.", "The finest k-mesh has 2,048 points. The directions' energies are summed on it by tetrahedra, which have no smearing but converge more slowly with the k-mesh. The density, the spin and orbital moments and the elements' shares have a Gaussian smearing of 0.1 eV. The PAW data and the cutoff, of 528 eV, are the defaults of the DFT code.", "The remaining notes are on the crystal's structure and ground state.", "The magnetic order is undecided, since the lowest states are too close to rank with confidence. DFT often gives a metal weak moments that the real one lacks, so this one's may not be real."]}, "run_times": {"this_property": ["r²SCAN single point (12 atoms, 256 k-points, spin-polarised): 29 s on 4 vCPUs (Intel Xeon).", "NumPy and SciPy, dipolar sum over the spin density: 6 s on 4 vCPUs (Intel Xeon).", "r²SCAN single point with force-theorem magnetic anisotropy, continued from the converged state (12 atoms, 256 k-points, 2,048-point k-mesh for the non-self-consistent bands, spin-polarised): 4.3 min on 4 vCPUs (Intel Xeon).", "Together these used 20 vCPU-minutes."]}}